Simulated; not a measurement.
{"formula": "Rh3Ir4Pt2", "space_group": "C2/m", "property": "orbital make-up of the electronic states", "method": {"name": "r²SCAN, with Löwdin's projections of the states", "program": "our DFT code", "known_error": "In our tests on 61 crystals, our DFT code and VASP agreed within 0.05 eV on a centre and 1 point on a share nine times in ten, but another choice of orbitals often changes a share by 10 to 60% of itself, and typically moves a centre by 0.1 eV, or by 0.3 for an early metal's d and 0.7 for a metal's p."}, "notes": ["Our DFT code projects the states on free atoms' orbitals, made orthogonal by Löwdin's method, and our own script averages over energy, so counts and shares are approximate.", "A shell's centre is the mean energy of the middle 80% of its filled states, over all its element's atoms, and its marks are the means around their 10% and 90% points. Its count includes its share of the bonds, so a formally empty shell has one too.", "Energies are from the Fermi level, and states are counted down to −12 eV. A shell may have gaps between its marks, so its centre is a mean and needn't be a level. Weight in a distant band can pull a mark far out, and the centre too.", "Densities of states are of both spins, and are converged to about 5%, except beside narrow peaks and in dips. Those at the Fermi level are averaged over about 0.1 eV, so beside a steep edge they take in its tail.", "The rest of the states lies in shells that aren't named, such as most elements' outer s, or in no orbital, as between the atoms. Most metals' empty p shells aren't projected on, so their neighbours' counts and shares take in part of that weight.", "These states are calculated without spin–orbit coupling, which would split Ir 5d and Pt 5d."], "values": {"filled_shells": {"Rh 4d": {"electrons_per_atom": 8.2, "centre_eV": -3.24, "lower_mark_eV": -6.2, "upper_mark_eV": -0.7}, "Ir 5d": {"electrons_per_atom": 7.8, "centre_eV": -3.85, "lower_mark_eV": -6.6, "upper_mark_eV": -0.9}, "Pt 5d": {"electrons_per_atom": 8.8, "centre_eV": -4.05, "lower_mark_eV": -6.5, "upper_mark_eV": -1.2}}, "states_at_the_fermi_level_per_eV_per_atom": 1.15, "mean_states_per_eV_per_atom_in_ranges_from_the_fermi_level": {"−1.5 to 0 eV": 1.0, "−0.3 to 0 eV": 1.01, "0 to 0.3 eV": 1.33, "0 to 1.5 eV": 0.99}, "shares_at_the_fermi_level_percent": {"Ir 5d": 44, "Rh 4d": 37, "Pt 5d": 14, "the rest": 4}, "states_at_the_fermi_level_per_eV_per_atom_of_its_element": {"Rh 4d": 1.28, "Ir 5d": 1.14, "Pt 5d": 0.75}}, "structure": {"cell": {"a": 11.538, "b": 3.845, "c": 6.103, "beta": 108.35}, "sites": [["Rh", "2a", 0, 0, 0], ["Rh", "4i", 0.109, 0, 0.6596], ["Ir", "4i", 0.2219, 0, 0.3428], ["Ir", "4i", 0.4425, 0, 0.6595], ["Pt", "4i", 0.3351, 0, 0.0004]], "relaxed_in": "r²SCAN", "starting_structure": "a calculated one from the Alexandria database"}, "ground_state": {"method": "r²SCAN", "program": "our DFT code", "energy_above_hull_meV_per_atom": 26, "magnetic_order": "none"}, "notes_on_the_results": {"notes": ["Within 1.5 eV of the Fermi level the density of states, per eV and atom and averaged over about 0.1 eV, is highest (1.62) at +0.40 eV. Within 1.5 eV of the Fermi level it is lowest (0.25) at the upper end of that range."]}, "run_times": {"this_property": ["Our DFT code, r²SCAN single point with density of states (9 atoms, 600 k-points, 3,888-point k-mesh for the density of states): 81 s on 16 vCPUs (Intel Xeon)."]}}